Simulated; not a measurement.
{"material": "amorphous B₀.₉P₀.₁O₁.₆ on Ge₇Sn", "family": "amorphous insulators on silicon, germanium and other cubic channels", "design": {"channel": "Ge7Sn", "host": "B", "guest": "P", "share": 0.1, "nitrogen": 0}, "what": "one cell of amorphous B₀.₉P₀.₁O₁.₆", "formula": "B45O80P5", "method": "Quenched from the melt with the learned potential PET-MAD, which also gave the vibrations, and relaxed with its cell in r²SCAN (our DFT code). The gap with vibrations is from one snapshot, so its difference from the gap at rest is noisy. A gap is at Γ. It passes over one filled level for every 20 anions, and up to as many empty ones that are spread over fewer than ten atoms. The optical permittivity is from r²SCAN in VASP.", "check_against_measurements": {"summary": "This method failed its check, against internal photoemission from one group on 12 channels and photoemission from seven groups on silicon. Between channels, a change in the insulator's conduction edge over the channel's valence edge was 0.68 eV off (root mean square), where 0.5 was allowed and predicting no change gives 0.70. A change of insulator was 0.69 eV off for electrons, against 0.64, and 0.87 for holes, against 0.92. Without silica, both were about twice as far off as predicting no change. Against internal photoemission, the conduction edges of insulators other than silica lay 0.5 eV too low on silicon, on average, and 0.5 eV too high on germanium. Barriers for holes were 0.7 eV too high on average, and Al₂O₃'s and HfO₂'s on silicon 0.9 to 2.3 eV too high. Nine of the alloy channels weren't compared, SiGe among them. The channel's gap, which the barrier for electrons subtracts, is unchecked, as are the density, the permittivity and the bonds.", "properties": {}}, "caveats": ["By our own rule, a cell is partly crystallised if its cations' strongest Bragg peak is over half a perfect crystal's. Glassy ones have 0.15 to 0.4 of it, and some lie between.", "The hybrid's gaps of these glasses can miss those of real films by about 2 eV either way. Silica's is 9.9 eV against a measured 8.9 (Afanas'ev and Stesmans, 2000)."], "quench_ps": 14.4, "partly_crystallised": false, "density_g_cm3": 1.678, "optical_permittivity_zz": 2.024, "gap_ev": {"r2scan": 6.334, "hse06": 7.389, "dielectric_dependent_pbe0": 10.617, "dielectric_dependent_pbe0_with_vibrations": 10.19}, "cations": {"B": {"anions_around": 3.044, "median_bond_angstrom": 1.368}, "P": {"anions_around": 4.0, "median_bond_angstrom": 1.558}}, "largest_force_left_ev_angstrom": 0.849, "structure_from_learned_potential": {"lattice_angstrom": [[12.267, 0.0, 0.0], [0.0, 12.267, 0.0], [0.0, 0.0, 12.267]], "sites_fractional": [["B", 0.472, 0.6545, 0.2467], ["B", 0.7714, 0.2917, 0.0587], ["B", 0.7242, 0.0054, 0.5211], ["O", 0.2498, 0.314, 0.1866], ["O", 0.0825, 0.4872, 0.5759], ["B", 0.8155, 0.1649, 0.9043], ["B", 0.2753, 0.7119, 0.0105], ["B", 0.9554, 0.8932, 0.237], ["O", 0.9876, 0.6612, 0.6112], ["O", 0.0342, 0.9681, 0.2687], ["O", 0.618, 0.0323, 0.4985], ["B", 0.3395, 0.7837, 0.2974], ["O", 0.6079, 0.322, 0.432], ["O", 0.527, 0.4207, 0.2897], ["O", 0.5921, 0.8245, 0.6296], ["O", 0.956, 0.146, 0.6351], ["O", 0.8217, 0.7163, 0.1219], ["B", 0.2918, 0.671, 0.4707], ["B", 0.5749, 0.3027, 0.7093], ["O", 0.0449, 0.5775, 0.7548], ["B", 0.2354, 0.528, 0.9666], ["O", 0.1907, 0.1133, 0.0581], ["O", 0.6626, 0.142, 0.2731], ["O", 0.0967, 0.0879, 0.4122], ["O", 0.136, 0.5823, 0.2382], ["B", 0.2071, 0.0865, 0.4263], ["O", 0.6302, 0.7542, 0.8043], ["O", 0.8528, 0.3071, 0.3447], ["O", 0.5821, 0.2516, 0.8063], ["P", 0.3138, 0.0951, 0.0683], ["O", 0.3322, 0.4693, 0.742], ["O", 0.3686, 0.3478, 0.5705], ["O", 0.1808, 0.5169, 0.0637], ["B", 0.0414, 0.5637, 0.6408], ["O", 0.3326, 0.0151, 0.1626], ["O", 0.4321, 0.5422, 0.5883], ["B", 0.9263, 0.0116, 0.8288], ["O", 0.4541, 0.2006, 0.2795], ["O", 0.2765, 0.2921, 0.7848], ["B", 0.5851, 0.4191, 0.3839], ["B", 0.9987, 0.6773, 0.7231], ["O", 0.9297, 0.0067, 0.4267], ["P", 0.6804, 0.1103, 0.1413], ["B", 0.2808, 0.3991, 0.8126], ["O", 0.9849, 0.9355, 0.8887], ["O", 0.7694, 0.442, 0.2341], ["O", 0.6197, 0.2633, 0.6173], ["B", 0.35, 0.3011, 0.1408], ["B", 0.4442, 0.8079, 0.9593], ["B", 0.9041, 0.7756, 0.0795], ["O", 0.9666, 0.8461, 0.1381], ["B", 0.2101, 0.2042, 0.7986], ["O", 0.6923, 0.5753, 0.1165], ["B", 0.1405, 0.5163, 0.4833], ["O", 0.5134, 0.721, 0.958], ["B", 0.2983, 0.9896, 0.2696], ["O", 0.9322, 0.7576, 0.9717], ["O", 0.6691, 0.2147, 0.0752], ["B", 0.1943, 0.1546, 0.6108], ["O", 0.6124, 0.6872, 0.5009], ["O", 0.1045, 0.2857, 0.057], ["O", 0.1193, 0.2327, 0.5855], ["O", 0.2125, 0.1274, 0.7176], ["P", 0.0162, 0.8128, 0.8926], ["O", 0.5284, 0.0908, 0.8878], ["B", 0.8187, 0.3408, 0.2448], ["O", 0.4764, 0.6891, 0.7066], ["B", 0.4647, 0.0121, 0.926], ["B", 0.8554, 0.9282, 0.3981], ["O", 0.8934, 0.9904, 0.7252], ["B", 0.6131, 0.1554, 0.8531], ["B", 0.4214, 0.6505, 0.6186], ["O", 0.7059, 0.7028, 0.9694], ["O", 0.7311, 0.4009, 0.0476], ["O", 0.2384, 0.4341, 0.9075], ["O", 0.4228, 0.3828, 0.1346], ["O", 0.7177, 0.1229, 0.8648], ["O", 0.9751, 0.7687, 0.7783], ["O", 0.5179, 0.4016, 0.7083], ["O", 0.2188, 0.701, 0.1084], ["B", 0.6677, 0.3008, 0.5238], ["O", 0.5414, 0.8595, 0.4447], ["O", 0.9637, 0.2844, 0.494], ["O", 0.2201, 0.5923, 0.4999], ["O", 0.4366, 0.5646, 0.1914], ["O", 0.7638, 0.0284, 0.1204], ["P", 0.4098, 0.4302, 0.6454], ["B", 0.022, 0.0216, 0.3659], ["O", 0.2972, 0.7071, 0.3673], ["O", 0.5545, 0.6535, 0.3197], ["B", 0.7319, 0.4709, 0.1317], ["B", 0.5662, 0.7558, 0.7147], ["B", 0.5829, 0.7918, 0.5234], ["O", 0.4893, 0.9055, 0.9235], ["O", 0.5532, 0.0651, 0.1463], ["O", 0.3606, 0.7138, 0.5504], ["B", 0.5578, 0.9674, 0.4313], ["B", 0.5953, 0.617, 0.4156], ["O", 0.8338, 0.2749, 0.1582], ["O", 0.7781, 0.3083, 0.5268], ["O", 0.0794, 0.3958, 0.2148], ["O", 0.4205, 0.7535, 0.2284], ["O", 0.7829, 0.0686, 0.5881], ["O", 0.6195, 0.5114, 0.4369], ["O", 0.8265, 0.2547, 0.9641], ["O", 0.5099, 0.0118, 0.3391], ["O", 0.2712, 0.0713, 0.3364], ["B", 0.1775, 0.6016, 0.1366], ["B", 0.8778, 0.0691, 0.6465], ["O", 0.1133, 0.4657, 0.3895], ["O", 0.2839, 0.6238, 0.9401], ["B", 0.1439, 0.2024, 0.998], ["O", 0.9084, 0.1071, 0.8801], ["O", 0.3592, 0.0419, 0.9656], ["B", 0.1443, 0.3331, 0.1512], ["O", 0.2488, 0.1013, 0.5279], ["B", 0.1112, 0.481, 0.2802], ["B", 0.7378, 0.6633, 0.0685], ["B", 0.8617, 0.3013, 0.4532], ["B", 0.0095, 0.2206, 0.5704], ["O", 0.7649, 0.9181, 0.461], ["O", 0.8719, 0.8664, 0.3072], ["O", 0.3407, 0.8013, 0.996], ["O", 0.1461, 0.1916, 0.889], ["O", 0.1308, 0.7917, 0.9161], ["B", 0.6154, 0.724, 0.9106], ["O", 0.2942, 0.885, 0.3012], ["B", 0.4636, 0.4569, 0.208], ["O", 0.3715, 0.2065, 0.0772], ["P", 0.5346, 0.1146, 0.2679]]}, "structure_after_r2scan": {"lattice_angstrom": [[13.715, -0.224, -0.474], [-0.224, 12.147, 0.299], [-0.474, 0.299, 11.44]], "sites_fractional": [["B", 0.4681, 0.64, 0.2658], ["B", 0.7295, 0.2312, 0.047], ["B", 0.7629, 0.0118, 0.5023], ["O", 0.2811, 0.2896, 0.2221], ["O", 0.0233, 0.6263, 0.4659], ["B", 0.735, 0.1265, 0.8646], ["B", 0.2985, 0.7178, 0.9675], ["B", 0.9483, 0.8138, 0.2617], ["O", 0.896, 0.7214, 0.5581], ["O", 0.0352, 0.8653, 0.3026], ["O", 0.6674, 0.0411, 0.5057], ["B", 0.3428, 0.7564, 0.3205], ["O", 0.6575, 0.3408, 0.4692], ["O", 0.5508, 0.4019, 0.315], ["O", 0.6472, 0.8129, 0.6631], ["O", 0.9976, 0.1321, 0.6085], ["O", 0.8042, 0.6432, 0.143], ["B", 0.2863, 0.6878, 0.5209], ["B", 0.6123, 0.3496, 0.7114], ["O", 0.0048, 0.6461, 0.6795], ["B", 0.3015, 0.5236, 0.962], ["O", 0.2019, 0.1229, 0.0424], ["O", 0.616, 0.1711, 0.2932], ["O", 0.1136, 0.9883, 0.4413], ["O", 0.1826, 0.599, 0.2162], ["B", 0.2017, 0.038, 0.4239], ["O", 0.6332, 0.7715, 0.862], ["O", 0.8313, 0.2886, 0.3447], ["O", 0.5543, 0.2853, 0.7792], ["P", 0.3084, 0.0877, 0.0622], ["O", 0.4145, 0.4783, 0.7533], ["O", 0.4311, 0.4173, 0.5398], ["O", 0.256, 0.5147, 0.0647], ["B", 0.9806, 0.659, 0.5583], ["O", 0.3134, 0.9861, 0.1494], ["O", 0.4798, 0.6092, 0.6085], ["B", 0.8559, 0.9931, 0.7927], ["O", 0.4251, 0.1957, 0.2999], ["O", 0.31, 0.3179, 0.7475], ["B", 0.6188, 0.4265, 0.4027], ["B", 0.921, 0.7085, 0.6797], ["O", 0.9513, 0.9377, 0.4539], ["P", 0.6345, 0.0877, 0.1837], ["B", 0.3472, 0.407, 0.8036], ["O", 0.8601, 0.9117, 0.882], ["O", 0.7548, 0.4075, 0.2004], ["O", 0.6974, 0.3179, 0.6734], ["B", 0.3752, 0.2669, 0.1922], ["B", 0.4354, 0.8415, 0.9353], ["B", 0.8725, 0.7119, 0.0966], ["O", 0.948, 0.7614, 0.16], ["B", 0.2389, 0.2407, 0.7758], ["O", 0.6774, 0.5261, 0.0547], ["B", 0.1203, 0.6005, 0.4589], ["O", 0.501, 0.7701, 0.9882], ["B", 0.2831, 0.9567, 0.2615], ["O", 0.8654, 0.7269, 0.9759], ["O", 0.6319, 0.1586, 0.0716], ["B", 0.1984, 0.1604, 0.5817], ["O", 0.6573, 0.7032, 0.5031], ["O", 0.1579, 0.3078, 0.061], ["O", 0.1288, 0.2282, 0.5283], ["O", 0.2194, 0.1597, 0.6999], ["P", 0.919, 0.8021, 0.8839], ["O", 0.4664, 0.1372, 0.852], ["B", 0.7921, 0.3055, 0.2338], ["O", 0.4885, 0.7613, 0.731], ["B", 0.4298, 0.0415, 0.8955], ["B", 0.8652, 0.8858, 0.4136], ["O", 0.9122, 0.9869, 0.701], ["B", 0.5568, 0.1781, 0.8228], ["B", 0.434, 0.6965, 0.6556], ["O", 0.6565, 0.716, 0.0608], ["O", 0.6977, 0.3406, 0.0136], ["O", 0.318, 0.4285, 0.9106], ["O", 0.4342, 0.359, 0.1637], ["O", 0.636, 0.116, 0.8333], ["O", 0.8743, 0.749, 0.7659], ["O", 0.5807, 0.4557, 0.6804], ["O", 0.2365, 0.7089, 0.0557], ["B", 0.7269, 0.3309, 0.561], ["O", 0.5707, 0.8736, 0.4797], ["O", 0.9723, 0.2873, 0.4704], ["O", 0.1895, 0.659, 0.5239], ["O", 0.4552, 0.5442, 0.2098], ["O", 0.7018, 0.0001, 0.2174], ["P", 0.4715, 0.4813, 0.6377], ["B", 0.0349, 0.9299, 0.3968], ["O", 0.3325, 0.6914, 0.4199], ["O", 0.5431, 0.6689, 0.3435], ["B", 0.7107, 0.4226, 0.0886], ["B", 0.5895, 0.7807, 0.7518], ["B", 0.6272, 0.7965, 0.5456], ["O", 0.47, 0.9426, 0.8918], ["O", 0.5174, 0.0467, 0.1979], ["O", 0.3371, 0.716, 0.624], ["B", 0.5855, 0.9833, 0.4707], ["B", 0.6168, 0.6331, 0.4211], ["O", 0.7874, 0.2232, 0.158], ["O", 0.824, 0.3247, 0.5481], ["O", 0.1473, 0.4033, 0.2332], ["O", 0.3987, 0.7199, 0.2389], ["O", 0.8338, 0.0864, 0.5374], ["O", 0.6525, 0.5302, 0.4302], ["O", 0.774, 0.1796, 0.9569], ["O", 0.5062, 0.0454, 0.4188], ["O", 0.2436, 0.0357, 0.3188], ["B", 0.224, 0.6077, 0.1119], ["B", 0.9152, 0.0684, 0.6127], ["O", 0.139, 0.5153, 0.3932], ["O", 0.3244, 0.6255, 0.9132], ["B", 0.1825, 0.2306, 0.9901], ["O", 0.7947, 0.0766, 0.7939], ["O", 0.3398, 0.0469, 0.9472], ["B", 0.1989, 0.3353, 0.171], ["O", 0.247, 0.0943, 0.5133], ["B", 0.1575, 0.5032, 0.2797], ["B", 0.7131, 0.6268, 0.0854], ["B", 0.8732, 0.2998, 0.4532], ["B", 0.0301, 0.2172, 0.536], ["O", 0.7799, 0.9119, 0.4591], ["O", 0.8648, 0.821, 0.3195], ["O", 0.3382, 0.8181, 0.935], ["O", 0.1889, 0.2449, 0.8741], ["O", 0.0252, 0.8111, 0.8972], ["B", 0.5959, 0.7525, 0.9694], ["O", 0.2976, 0.8557, 0.312], ["B", 0.4811, 0.4358, 0.2317], ["O", 0.3743, 0.1866, 0.0941], ["P", 0.5095, 0.1214, 0.3072]]}, "run_times": ["r²SCAN and HSE06 on the channel's crystal in our DFT code (8 atoms): 55 s on 16 vCPUs (Intel Xeon).", "melt, quench and vibrations of the glass with PET-MAD, 6 runs (130 atoms): 2,866 to 3,003 s each on 4 vCPUs (AMD EPYC).", "r²SCAN relaxation of the glass in our DFT code, with no result: 2,467 s on 16 vCPUs (Intel Xeon).", "r²SCAN relaxation of the glass in our DFT code, 5 runs (130 atoms): 525 to 730 s each on 16 vCPUs (AMD EPYC, Intel Xeon).", "levels of the glass in our DFT code, once with HSE06 and twice with dielectric-dependent PBE0, 5 runs (130 atoms): 299 to 601 s each on 16 vCPUs (AMD EPYC, Intel Xeon).", "melt and quench of the insulator on the channel with PET-MAD, 10 runs (265 atoms): 788 to 1,623 s each on 16 vCPUs (AMD EPYC, Intel Xeon).", "r²SCAN relaxation of the stack in our DFT code, 10 runs (265 atoms): 367 to 984 s each on 16 vCPUs (AMD EPYC, Intel Xeon)."]}